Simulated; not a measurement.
{"formula": "SrHfO3", "space_group": "Imma", "property": "spin–orbit splittings at the band edges", "method": {"name": "r²SCAN with spin–orbit coupling", "program": "dft", "known_error": "In our tests on 11 semiconductors with no atom heavier than tellurium, r²SCAN's split-off energies were typically 5% under the measured ones (in Carrier and Wei, arXiv:cond-mat/0403409), while its gaps are usually too narrow, and its spin splittings have had only one test against measurement (Sakano et al., arXiv:1205.3005)."}, "notes": ["The bands, and so the gap, were made self-consistent with spin–orbit coupling, with no atom moved.", "The crystal has an inversion, which with time reversal keeps every level twofold, so no band's spins are split.", "The remaining notes are on the crystal's structure and ground state.", "The gap in r²SCAN is typically 20 to 30% too narrow, by our tests."], "values": {"r²SCAN_gap_without_the_coupling_eV": 4.62, "r²SCAN_gap_with_the_coupling_eV": 4.58, "valence_top_at": "Γ", "conduction_bottom_at": "Γ", "valence_spin_splitting_meV": 0, "valence_spin_splitting_coefficient_α_eV_Å": 0, "conduction_spin_splitting_meV": 0, "conduction_spin_splitting_coefficient_α_eV_Å": 0}, "measured": ["Measured on SrHfO3 (cubic perovskite, Pm-3m): band gap 6.1 eV."], "structure": {"cell": {"a": 5.791, "b": 8.135, "c": 5.809}, "sites": [["Sr", "4e", 0, 0.25, 0.4912], ["Hf", "4a", 0, 0, 0], ["O", "4e", 0, 0.25, 0.9233], ["O", "8g", 0.25, 0.0417, 0.25]], "relaxed_in": "r²SCAN", "starting_structure": "a calculated one from the Materials Project"}, "ground_state": {"method": "r²SCAN", "program": "dft", "energy_above_hull_meV_per_atom": 0, "magnetic_order": "none"}, "notes_on_the_results": {"notes": ["Without the coupling, neither edge is a threefold level that lies clear of the other bands, so no split-off energy is given."]}, "run_times": {"this_property": ["r²SCAN+SOC single point with band energies (10 atoms, 4×4×4 k-mesh, with a search for the band edges over many further k-points): 9 s on 16 vCPUs (AMD EPYC)."]}}